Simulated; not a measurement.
{"formula": "Co2VGe", "space_group": "P6_3/mmc", "property": "orbital make-up of the electronic states", "method": {"name": "r²SCAN, with Löwdin's projections of the states", "program": "our DFT code", "known_error": "In our tests on 61 crystals, our DFT code and VASP agreed within 0.05 eV on a centre and 1 point on a share nine times in ten, but another choice of orbitals often changes a share by 10 to 60% of itself, and typically moves a centre by 0.1 eV, or by 0.3 for an early metal's d and 0.7 for a metal's p."}, "notes": ["Our DFT code projects the states on free atoms' orbitals, made orthogonal by Löwdin's method, and our own script averages over energy, so counts and shares are approximate.", "A shell's centre is the mean energy of the middle 80% of its filled states, over all its element's atoms, and its marks are the means around their 10% and 90% points. Its count includes its share of the bonds, so a formally empty shell has one too.", "Energies are from the Fermi level, and states are counted down to −12 eV, or −17 for V 3d, Ge 4s and Ge 4p. A shell may have gaps between its marks, so its centre is a mean and needn't be a level. Weight in a distant band can pull a mark far out, and the centre too.", "Densities of states are of both spins, and are converged to about 5%, except beside narrow peaks and in dips. Those at the Fermi level are averaged over about 0.1 eV, so beside a steep edge they take in its tail.", "The rest of the states lies in shells that aren't named, such as most elements' outer s, or in no orbital, as between the atoms. Most metals' empty p shells aren't projected on, so their neighbours' counts and shares take in part of that weight.", "The remaining notes are on the crystal's structure and ground state.", "r²SCAN puts the magnetic metals Cr, Fe and Co too low in energy beside many of their compounds, so one that has been made can seem unstable, most of all where that element is among its competing phases.", "r²SCAN can give a metal moments that are too large, or that the real one lacks, and can choose the wrong order."], "caution": "The crystal's structure or ground state is in some doubt; see the notes after the results.", "structure": {"cell": {"a": 3.872, "c": 7.51}, "sites": [["Co", "4f", "1/3", "2/3", 0.5927], ["V", "2c", "1/3", "2/3", 0.25], ["Ge", "2a", 0, 0, 0]], "relaxed_in": "r²SCAN", "starting_structure": "a calculated one from the Open Quantum Materials Database"}, "values": {"filled_shells": {"Co 3d": {"electrons_per_atom": 7.9, "centre_eV": -2.35, "lower_mark_eV": -4.3, "upper_mark_eV": -0.8}, "V 3d": {"electrons_per_atom": 3.9, "centre_eV": -2.11, "lower_mark_eV": -4.7, "upper_mark_eV": -0.5}, "Ge 4s": {"electrons_per_atom": 1.4, "centre_eV": -9.97, "lower_mark_eV": -11.3, "upper_mark_eV": -5.1}, "Ge 4p": {"electrons_per_atom": 3.2, "centre_eV": -4.33, "lower_mark_eV": -6.5, "upper_mark_eV": -1.3}}, "states_at_the_fermi_level_per_eV_per_atom": 0.45, "mean_states_per_eV_per_atom_in_ranges_from_the_fermi_level": {"−1.5 to 0 eV": 0.99, "−0.3 to 0 eV": 0.57, "0 to 0.3 eV": 0.48, "0 to 1.5 eV": 1.16}, "shares_at_the_fermi_level_percent": {"Co 3d": 66, "V 3d": 24, "Ge 4p": 7, "Ge 4s": 1, "the rest": 3}, "states_at_the_fermi_level_per_eV_per_atom_of_its_element": {"Co 3d": 0.6, "V 3d": 0.43, "Ge 4s": 0.009, "Ge 4p": 0.12}}, "ground_state": {"method": "r²SCAN", "program": "our DFT code", "energy_above_hull_meV_per_atom": 163, "magnetic_order": "antiferromagnetic"}, "notes_on_the_results": {"notes": ["Within 1.5 eV of the Fermi level the density of states, per eV and atom and averaged over about 0.1 eV, is highest (2.12) at +1.15 eV. It stays above half of that from +0.78 to +1.43 eV. Within 1.5 eV of the Fermi level it is lowest (0.45) at +0.05 eV.", "The remaining notes are on the crystal's structure and ground state.", "Another structure of this formula, one from the Materials Project in space group Fm-3m, lies 125 meV per atom below the crystal.", "In its magnetic order, a distortion strains the crystal by up to 0.3% and shifts atoms by up to 0.03 Å, which is averaged out in the structure that is given."]}, "run_times": {"this_property": ["Our DFT code, r²SCAN single point with density of states (16 atoms, 270 k-points, 1,530-point k-mesh for the density of states, spin-polarised): 2.3 min on 16 vCPUs (Intel Xeon)."]}}